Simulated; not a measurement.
{"formula": "Co2Ir", "space_group": "C2/m", "property": "Mössbauer parameters", "of": {"nucleus": "193Ir"}, "method": {"name": "r²SCAN", "program": "dft", "known_error": "These runs use the DFT code's usual PAW data, as the ground state did."}, "notes": ["The hyperfine field rests on the calculated magnetic order, leaves out its orbital and dipolar parts, which can be as large, and isn't given as a value. It has hardly been tested at this nucleus, and may be several times off.", "Spin–orbit coupling is left out, which can move the gradients at and beside Ir. In our tests it moved some heavy elements' by next to nothing, and Bi's in Bi₂Se₃ by over half.", "The gradients are those of the magnetic state, whose order, uneven filling of the orbitals or slight distortion can give a site a gradient or an asymmetry that the structure's symmetry forbids.", "The remaining notes are on the crystal's structure and ground state.", "r²SCAN puts the magnetic metals Cr, Fe and Co too low in energy beside many of their compounds, so one that has been made can seem unstable, most of all where that element is among its competing phases.", "r²SCAN can give a metal moments that are too large, or that the real one lacks, and can choose the wrong order."], "values": {"sites": {"Ir": {"isomer_shift_mm_per_s": 0.6, "quadrupole_splitting_mm_per_s": 0.65, "Vzz_1e21_V_per_m2": 4.21, "asymmetry": 0.2, "Vzz_axis": "at 40° to its shortest bond (to Co)", "contact_hyperfine_field_T": null}}}, "structure": {"cell": {"a": 9.321, "b": 2.661, "c": 6.126, "beta": 106.24}, "sites": [["Co", "4i", 0.0285, 0, 0.2765], ["Co", "4i", 0.3602, 0, 0.9695], ["Ir", "4i", 0.3154, 0, 0.3668]], "relaxed_in": "r²SCAN", "starting_structure": "a calculated one from the Alexandria database"}, "ground_state": {"method": "r²SCAN", "program": "dft", "energy_above_hull_meV_per_atom": 19, "magnetic_order": "ferromagnetic"}, "notes_on_the_results": {"notes": ["The parameters are for atoms at rest. Velocities are for the γ ray of 73 keV. The splitting has the sign of eQVzz, for the ground level's tabulated quadrupole moment Q of +751 mb (Stone, IAEA, INDC(NDS)-0833, 2021).", "At Ir the calculation gives a contact hyperfine field of −77.9 T, counted as positive along the crystal's net spin moment.", "By Löwdin's projections in the DFT code, Ir's d orbitals hold 8.04 electrons, and dxy + dx²−y² − (dxz + dyz)/2 − dz² is −0.19, with z along the axis of Vzz. These counts move charge from anions to cations, so they compare only between sites with like neighbours, and to about 0.03 electron. A positive imbalance makes Vzz more positive, but uneven p orbitals, which aren't counted, often outweigh it.", "The isomer shift is against Ir metal, from the density at the nucleus by a straight line that is fitted to the measured shifts of 7 sites. So few sites make the known error itself unsure, and five of them are complex ions, which we calculated in salts of our own choice."]}, "run_times": {"this_property": ["r²SCAN single point with electric field gradients (6 atoms, 6,144 k-points, spin-polarised): 70 s on 16 vCPUs (Intel Xeon).", "r²SCAN single point with electric field gradients on a coarser k-mesh as a check (6 atoms, 2,880 k-points, spin-polarised): 1.9 min on 16 vCPUs (Intel Xeon).", "r²SCAN single point (6 atoms, 1,152 k-points, spin-polarised): 35 s on 16 vCPUs (AMD EPYC).", "Together these used 58 vCPU-minutes."]}}